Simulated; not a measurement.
{"material": "amorphous SiO₂/largely crystalline HfO₂ with an oxide layer of 75% U and 25% Yb", "family": "dipole layers between amorphous silica and largely crystalline hafnia", "design": {"dopant": "U", "codopant": "Yb", "share": 25}, "added_cations_1e14_per_cm2": {"U": 5.44, "Yb": 1.81}, "method": "Learned potentials made this structure. NEP89 quenched the two films, and PET-MAD relaxed them, and then, with every mass set to 25 u, melted the middle of the stack at 5000 K, held it at 3200 K for 4.5 ps, cooled it to 1400 K in 9 ps and then to 100 K, and relaxed it. r²SCAN in VASP at 420 eV (PAW, Γ point, dipole correction) then relaxed it for up to 12 steps, towards 0.12 eV/Å. Atoms tagged 0 stayed where the potentials put them, and those tagged 2 moved as one body. A threshold shift is the vacuum step of a blank, which is the same stack with a layer of HfO₂, less this stack's. The learned potential is poor for open 4f shells, so it melted Lu in place of Yb, and only the DFT relaxation tells the two apart. There Yb is trivalent, with its 4f electrons held in the core, so their levels are left out of the gap. Our DFT code has no PAW file of Eu, Gd or Yb with 4f in the core, so VASP calculated these cells. The undoped ones are our DFT code's.", "check_against_measurements": "This method missed its check: for six elements, differences between mean shifts were 0.32 V off, where 0.25 was allowed and predicting no change gives 0.44. That supports a large change's direction, and not its size. The other quantities are unchecked. No measured shift was compared for U. No measured shift was compared for Yb.", "limits": "There is no silicon channel, gate metal or fixed charge, and the layer was put at the interface by hand. The potentials have no explicit long-range electrostatics. PET-MAD's energies favour large dipoles more than r²SCAN's do, so it probably exaggerates differences between layers. The slab's free faces can set its gap. The melt's height is fixed by an assumed volume for each oxide, which the added thickness mostly repeats.", "note": "This is one small glass. Its step scatters from glass to glass by 0.6 to 1.2 V, depending on the layer, so only the mean of many is a prediction. A state's shares are of its weight inside VASP's PAW spheres, and another division would give other shares.", "zero_of_the_shifts": "The blank only adds HfO₂ to HfO₂, which should shift nothing, yet its vacuum step lies 0.26 ± 0.05 V from that of the stack with no layer, for an unknown cause. So the zero of these shifts is unsure by about that much, and those from the blank were mostly more negative than the measured ones. This layer's mean shift is negative from the blank and positive from the stack with no layer, so the calculation doesn't show which way it moves a threshold.", "threshold_shift_of_all_cells_V": {"mean": -0.079, "standard_error": 0.065, "cells": 127, "mean_from_the_stack_with_no_layer": 0.186}, "r2SCAN": {"vacuum_step_hafnia_less_silica_eV": -2.107, "slab_gap_eV": 2.042, "highest_filled_state_shares": {"O": 0.87, "Si": 0.0, "Hf": 0.04, "U": 0.08, "Yb": 0.02}, "lowest_empty_state_shares": {"O": 0.02, "Si": 0.0, "Hf": 0.0, "U": 0.98, "Yb": 0.0}, "threshold_shift_V": 0.514, "largest_force_left_eV_per_angstrom": 0.233, "dopants": {"U": {"effective_coordination_number": 4.78, "oxygen_bond_angstrom": 2.033, "share_of_its_oxygens_on_Si": 0.27, "share_of_its_oxygens_on_Hf": 0.35}, "Yb": {"effective_coordination_number": 5.89, "oxygen_bond_angstrom": 2.228, "share_of_its_oxygens_on_Si": 0.09, "share_of_its_oxygens_on_Hf": 0.64}}, "Si_O_Si_bridges": 43, "oxygens_on_one_Si": 10, "O_O_bonds": 0}, "structure_from_the_learned_potentials": {"cell_angstrom": [10.5, 10.5, 30.0], "elements": "O O O Si O O Si O O Si Si Si O O Si Si O Si O Si O Si Si Si O O Si O Si O O O Si Si O O Si O O Si O O Si O O O O O O O O O O Si O Si Si O O Si O O O O O O O O Si O O O O O O O Hf Hf Hf Hf Hf Hf O Hf O Hf O O O O Hf O Hf O O O Hf O O Hf O O O O O O Hf Hf O O O O Hf Hf O O O O O O O O O O Hf O O O O O Hf Hf Hf Hf O Hf O Hf O O O O O Hf O U U O O U U O Yb O Yb O O O O O O O O O U O U O O O O O O", "tags": "10010000100000111011110111110010001010000100001011110011000110000111010121122221211111121222112222112211111121212121211121222121221122221212122111111111111111111111111111111", "positions_angstrom": [[0.188, 0.296, 13.363], [1.394, 6.51, 7.377], [8.62, 4.161, 5.12], [0.912, 5.893, 10.496], [8.257, 10.079, 8.659], [5.277, 7.773, 5.592], [3.845, 8.242, 6.16], [9.301, 0.424, 6.558], [4.879, 8.245, 10.143], [4.896, 7.31, 8.87], [1.675, 0.043, 8.745], [8.517, 4.153, 8.248], [9.757, 8.275, 7.291], [2.667, 0.768, 7.708], [8.314, 10.2, 10.295], [7.082, 2.508, 11.02], [5.811, 2.47, 12.016], [6.628, 7.547, 6.445], [4.326, 5.901, 9.467], [3.518, 0.938, 10.86], [4.006, 2.023, 9.764], [5.596, 9.116, 11.275], [4.367, 3.67, 6.162], [4.754, 0.621, 17.898], [9.738, 9.748, 10.984], [10.234, 5.241, 11.391], [8.604, 5.13, 11.186], [0.49, 8.216, 12.999], [2.022, 5.938, 5.995], [6.277, 7.185, 8.012], [7.127, 9.235, 10.79], [3.202, 4.806, 6.028], [3.911, 0.792, 6.698], [8.727, 9.536, 7.209], [6.478, 2.736, 9.51], [3.847, 7.892, 7.763], [10.114, 9.509, 12.581], [3.892, 2.138, 5.74], [4.679, 3.568, 7.752], [0.535, 7.675, 8.098], [0.061, 2.708, 6.289], [8.063, 3.651, 11.599], [7.195, 4.681, 5.79], [7.486, 8.92, 6.378], [1.434, 8.998, 8.342], [0.747, 5.16, 5.278], [8.525, 9.202, 13.147], [3.81, 9.864, 5.917], [0.201, 6.999, 9.538], [7.95, 1.155, 10.899], [4.75, 7.721, 16.349], [3.193, 1.87, 12.136], [7.202, 4.192, 7.328], [10.064, 4.243, 5.939], [7.924, 6.323, 12.037], [3.229, 5.335, 10.522], [5.148, 2.332, 8.68], [7.341, 6.294, 5.729], [0.371, 0.977, 8.544], [4.321, 3.021, 12.406], [2.26, 0.126, 10.255], [2.702, 7.331, 5.405], [9.688, 4.899, 7.391], [8.979, 2.593, 8.364], [5.714, 4.137, 5.312], [2.262, 6.459, 11.298], [1.873, 4.734, 9.766], [8.335, 5.062, 9.567], [9.943, 1.676, 7.413], [3.982, 4.369, 11.567], [5.21, 1.019, 7.694], [7.287, 8.884, 15.852], [9.919, 0.933, 24.88], [8.055, 8.11, 18.881], [9.346, 7.266, 14.799], [1.17, 3.326, 22.864], [2.922, 4.743, 23.346], [1.17, 2.081, 24.452], [8.176, 7.325, 24.455], [9.544, 6.471, 18.44], [6.422, 4.744, 23.345], [8.083, 3.906, 20.775], [10.054, 4.297, 21.279], [8.205, 0.545, 20.276], [8.165, 6.309, 16.978], [2.272, 0.462, 19.418], [6.135, 4.504, 21.246], [8.181, 8.575, 22.873], [4.366, 3.247, 13.984], [1.171, 5.854, 23.065], [9.922, 9.989, 23.358], [1.173, 8.575, 22.872], [1.418, 3.341, 20.76], [10.235, 7.223, 20.341], [9.926, 8.622, 24.835], [2.921, 8.624, 24.828], [8.171, 2.078, 24.45], [2.919, 3.376, 24.82], [10.447, 4.89, 15.144], [7.999, 7.677, 20.825], [9.92, 3.374, 24.826], [4.67, 0.605, 23.061], [3.281, 7.287, 20.886], [0.511, 7.083, 17.243], [9.537, 9.878, 21.202], [8.733, 0.418, 18.358], [4.776, 8.931, 20.689], [4.528, 5.832, 20.058], [4.673, 5.858, 23.057], [2.397, 6.517, 15.349], [6.419, 3.375, 24.816], [2.973, 4.632, 21.225], [2.919, 9.992, 23.354], [7.93, 0.228, 16.526], [2.926, 6.181, 24.874], [6.763, 1.973, 20.865], [8.173, 0.602, 23.066], [4.562, 0.763, 19.559], [2.919, 1.98, 20.899], [1.634, 9.042, 19.136], [2.921, 0.935, 24.876], [6.777, 1.419, 15.312], [1.169, 0.603, 23.067], [4.668, 3.331, 22.862], [6.421, 9.992, 23.354], [4.56, 2.089, 17.184], [6.423, 6.181, 24.873], [6.678, 9.743, 21.071], [8.177, 3.326, 22.864], [8.174, 5.854, 23.062], [10.299, 2.294, 18.27], [4.862, 2.647, 20.824], [4.67, 2.081, 24.446], [4.674, 7.328, 24.452], [9.922, 6.179, 24.878], [9.923, 4.741, 23.35], [1.706, 9.026, 15.634], [1.173, 7.326, 24.456], [2.87, 9.803, 21.212], [6.424, 8.623, 24.826], [4.57, 3.841, 19.286], [4.672, 8.58, 22.87], [6.419, 0.935, 24.874], [1.47, 8.087, 20.836], [2.111, 1.703, 15.164], [5.745, 3.083, 15.553], [0.802, 0.516, 15.462], [0.612, 1.499, 20.082], [4.719, 8.391, 18.846], [8.832, 4.312, 16.008], [0.728, 7.154, 14.975], [9.775, 4.443, 17.911], [3.274, 4.15, 17.669], [5.905, 6.093, 18.476], [2.824, 8.085, 17.408], [6.017, 7.237, 20.917], [5.658, 8.436, 12.731], [1.114, 0.901, 17.661], [4.746, 10.48, 11.283], [7.301, 3.572, 17.016], [1.505, 3.49, 18.713], [3.211, 6.058, 18.486], [4.8, 4.583, 16.167], [7.538, 3.954, 14.555], [7.404, 7.706, 13.722], [6.186, 10.457, 17.601], [6.358, 7.603, 17.355], [3.392, 10.296, 17.615], [8.812, 2.498, 19.647], [6.538, 6.438, 14.662], [9.581, 2.09, 16.314], [9.727, 9.976, 15.81], [8.202, 5.767, 20.038]]}, "structure_after_r2SCAN": {"cell_angstrom": [10.5, 10.5, 30.0], "elements": "O O O Si O O Si O O Si Si Si O O Si Si O Si O Si O Si Si Si O O Si O Si O O O Si Si O O Si O O Si O O Si O O O O O O O O O O Si O Si Si O O Si O O O O O O O O Si O O O O O O O Hf Hf Hf Hf Hf Hf O Hf O Hf O O O O Hf O Hf O O O Hf O O Hf O O O O O O Hf Hf O O O O Hf Hf O O O O O O O O O O Hf O O O O O Hf Hf Hf Hf O Hf O Hf O O O O O Hf O U U O O U U O Yb O Yb O O O O O O O O O U O U O O O O O O", "tags": "10010000100000111011110111110010001010000100001011110011000110000111010121122221211111121222112222112211111121212121211121222121221122221212122111111111111111111111111111111", "positions_angstrom": [[0.099, 0.166, 13.296], [1.394, 6.51, 7.377], [8.62, 4.161, 5.12], [0.875, 5.882, 10.476], [8.257, 10.079, 8.659], [5.277, 7.773, 5.592], [3.845, 8.242, 6.16], [9.301, 0.424, 6.558], [4.816, 8.221, 10.153], [4.896, 7.31, 8.87], [1.675, 0.043, 8.745], [8.517, 4.153, 8.248], [9.757, 8.275, 7.291], [2.667, 0.768, 7.708], [8.263, 10.147, 10.288], [7.066, 2.466, 11.04], [5.788, 2.498, 12.041], [6.628, 7.547, 6.445], [4.305, 5.89, 9.425], [3.51, 0.944, 10.835], [3.983, 2.045, 9.752], [5.55, 9.115, 11.245], [4.367, 3.67, 6.162], [4.33, 0.675, 17.725], [9.66, 9.629, 10.978], [10.197, 5.252, 11.395], [8.573, 5.088, 11.186], [0.255, 8.03, 13.035], [2.022, 5.938, 5.995], [6.277, 7.185, 8.012], [7.078, 9.167, 10.759], [3.202, 4.806, 6.028], [3.911, 0.792, 6.698], [8.727, 9.536, 7.209], [6.476, 2.698, 9.527], [3.847, 7.892, 7.763], [9.954, 9.371, 12.572], [3.892, 2.138, 5.74], [4.679, 3.568, 7.752], [0.535, 7.675, 8.098], [0.061, 2.708, 6.289], [8.088, 3.587, 11.594], [7.195, 4.681, 5.79], [7.486, 8.92, 6.378], [1.434, 8.998, 8.342], [0.747, 5.16, 5.278], [8.405, 9.12, 13.175], [3.81, 9.864, 5.917], [0.174, 6.997, 9.53], [7.898, 1.084, 10.944], [4.264, 7.975, 16.186], [3.186, 1.854, 12.125], [7.202, 4.192, 7.328], [10.064, 4.243, 5.939], [7.803, 6.24, 12.026], [3.191, 5.322, 10.454], [5.148, 2.332, 8.68], [7.341, 6.294, 5.729], [0.371, 0.977, 8.544], [4.282, 3.038, 12.363], [2.254, 0.118, 10.256], [2.702, 7.331, 5.405], [9.688, 4.899, 7.391], [8.979, 2.593, 8.364], [5.714, 4.137, 5.312], [2.241, 6.453, 11.244], [1.82, 4.718, 9.727], [8.309, 5.043, 9.573], [9.943, 1.676, 7.413], [3.945, 4.36, 11.5], [5.21, 1.019, 7.694], [6.924, 8.811, 15.691], [9.404, 1.13, 24.666], [7.59, 8.284, 18.752], [8.915, 6.826, 14.725], [0.655, 3.523, 22.65], [2.407, 4.94, 23.131], [0.655, 2.278, 24.238], [7.661, 7.522, 24.241], [9.022, 6.682, 18.41], [5.907, 4.942, 23.13], [7.589, 4.043, 20.576], [9.549, 4.475, 21.074], [7.677, 0.707, 20.027], [7.652, 6.386, 16.945], [1.838, 0.63, 19.252], [5.617, 4.673, 21.032], [7.666, 8.772, 22.658], [4.224, 3.348, 13.932], [0.656, 6.051, 22.85], [9.408, 10.187, 23.144], [0.658, 8.772, 22.658], [0.945, 3.498, 20.561], [9.748, 7.414, 20.225], [9.411, 8.819, 24.62], [2.406, 8.821, 24.614], [7.656, 2.276, 24.236], [2.404, 3.573, 24.606], [10.486, 4.951, 15.16], [7.446, 7.848, 20.684], [9.405, 3.572, 24.611], [4.156, 0.802, 22.847], [2.798, 7.468, 20.794], [-0.08, 7.196, 17.084], [9.012, 10.132, 21.0], [8.29, 0.664, 18.109], [4.28, 9.087, 20.517], [4.014, 5.991, 19.953], [4.158, 6.055, 22.843], [2.108, 6.355, 15.859], [5.904, 3.572, 24.602], [2.468, 4.81, 21.041], [2.404, 10.189, 23.14], [7.422, 0.152, 16.375], [2.411, 6.378, 24.659], [6.276, 2.179, 20.596], [7.658, 0.799, 22.852], [4.098, 0.895, 19.375], [2.458, 2.161, 20.715], [1.162, 9.2, 18.978], [2.406, 1.132, 24.662], [6.515, 1.476, 15.223], [0.654, 0.8, 22.853], [4.154, 3.529, 22.647], [5.906, 10.19, 23.139], [4.286, 2.105, 16.958], [5.908, 6.379, 24.658], [6.164, 9.916, 20.885], [7.662, 3.523, 22.65], [7.659, 6.052, 22.847], [9.847, 2.434, 18.105], [4.356, 2.856, 20.574], [4.155, 2.278, 24.232], [4.159, 7.525, 24.237], [9.407, 6.377, 24.663], [9.408, 4.938, 23.135], [1.258, 8.916, 15.497], [0.658, 7.524, 24.242], [2.371, 9.982, 21.015], [5.909, 8.821, 24.611], [3.969, 4.03, 19.059], [4.157, 8.777, 22.655], [5.904, 1.132, 24.66], [1.003, 8.254, 20.672], [1.858, 1.714, 15.032], [5.511, 3.206, 15.542], [0.447, 0.641, 15.361], [0.202, 1.657, 19.886], [4.246, 8.44, 18.717], [8.615, 4.538, 15.874], [0.499, 7.06, 14.994], [9.331, 4.634, 17.803], [2.668, 4.582, 17.358], [5.36, 6.158, 18.329], [2.418, 8.196, 17.384], [5.513, 7.394, 20.781], [5.554, 8.446, 12.718], [0.658, 1.019, 17.496], [4.768, 10.51, 11.217], [7.002, 3.653, 16.906], [1.041, 3.644, 18.512], [2.624, 6.287, 18.477], [4.507, 4.694, 16.162], [7.368, 4.089, 14.476], [7.218, 7.588, 13.679], [5.731, 10.402, 17.48], [5.865, 7.554, 17.106], [2.931, 10.405, 17.458], [8.414, 2.623, 19.538], [6.104, 6.509, 14.703], [9.441, 2.47, 16.084], [9.312, 10.183, 15.675], [7.69, 5.936, 19.891]]}, "run_times": ["melt and quench of 2 cells with the learned potential PET-MAD, 64 runs (173 atoms): 2,969 to 5,810 s each on 4 vCPUs (AMD EPYC, Intel Xeon).", "r²SCAN relaxation in VASP, 127 runs (173 atoms): 1,730 to 6,597 s each on 16 vCPUs (AMD EPYC, Intel Xeon).", "HSE06 single point in VASP, 4 runs (173 atoms): 1,782 to 3,195 s each on 16 vCPUs (AMD EPYC, Intel Xeon).", "r²SCAN relaxation in VASP, with no result as it passed its time limit: 24,004 s on 16 vCPUs (Intel Xeon)."]}